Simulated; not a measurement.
{"formula": "C13H12CuN2O8", "space_group": "P-1", "property": "Bader charges", "method": {"name": "r²SCAN+rVV10, with Bader's analysis of the density", "program": "our DFT code", "known_error": "In our tests on over 100 crystals, our DFT code's and VASP's mean charges of an element differed by 0.01 e in the median, and by about 0.3 e at most, in perchlorates, where our DFT code's match a calculation with all the electrons."}, "notes": ["Sites are numbered by element in the order of the structure's list, and are given only where an element's atoms differ by 0.05 e or more.", "A Bader charge is not an oxidation state: in a salt it's usually smaller, and in an alloy it also counts how the atoms share the space.", "Our own script averages the atoms' charges, and gives any maximum of the density on a bond between two like atoms of a non-metal or metalloid to those atoms.", "The remaining notes are on the crystal's structure and ground state.", "r²SCAN binds monovalent Cu in oxides too weakly against divalent Cu and the metal, by about 0.1 eV for each Cu atom in our test against measurement. So it makes Cu₂O unstable against CuO and Cu, though the real one is stable.", "Without a U, the gap in r²SCAN+rVV10 of a compound with moments on an open d shell can be several times too narrow.", "r²SCAN+rVV10 can choose the wrong magnetic order, or give one to a crystal that really has none."], "caution": "The crystal's structure or ground state is in some doubt; see the notes after the results.", "values": {"mean_charges_e": {"N": -1.34, "H": 0.34, "Cu": 1.18, "C": 0.56, "O": -1.24}, "charges_of_unlike_sites_e": {"H1": 0.13, "H2": 0.12, "H3": 0.11, "H4": 0.67, "H5": 0.15, "H6": 0.14, "H7": 0.61, "H8": 0.62, "H9": 0.12, "H10": 0.63, "H11": 0.65, "H12": 0.16, "C1": 0.02, "C2": -0.02, "C3": 0.51, "C4": 0.01, "C5": 1.69, "C6": 1.75, "C7": 0.56, "C8": 0.52, "C9": 0.0, "C10": -0.02, "C11": 0.52, "C12": 1.76, "C13": 0.0, "O1": -1.23, "O2": -1.26, "O3": -1.22, "O4": -1.26, "O5": -1.2, "O6": -1.25, "O7": -1.25, "O8": -1.25}, "mean_basin_volumes_Å3": {"N": 12.2, "H": 4.1, "Cu": 10.8, "C": 8.6, "O": 17.3}}, "structure": {"cell": {"a": 7.018, "b": 9.371, "c": 11.099, "alpha": 106.9, "beta": 91.2, "gamma": 103.48}, "sites": [["N", "2i", 0.1736, 0.1879, 0.485], ["N", "2i", 0.2954, 0.2794, 0.8374], ["H", "2i", 0.0315, 0.6648, 0.712], ["H", "2i", 0.009, 0.0954, 0.1316], ["H", "2i", 0.077, 0.3859, 0.516], ["H", "2i", 0.1468, 0.7632, 0.0104], ["H", "2i", 0.2445, 0.5393, 0.105], ["H", "2i", 0.2624, 0.9848, 0.4385], ["H", "2i", 0.3447, 0.5904, 0.6438], ["H", "2i", 0.3309, 0.6974, 0.3388], ["H", "2i", 0.3689, 0.3576, 0.1924], ["H", "2i", 0.4201, 0.7673, 0.671], ["H", "2i", 0.4048, 0.6491, 0.4529], ["H", "2i", 0.4374, 0.1204, 0.0454], ["Cu", "2i", 0.2772, 0.2467, 0.6608], ["C", "2i", 0.0323, 0.2552, 0.3181], ["C", "2i", 0.0551, 0.1219, 0.2311], ["C", "2i", 0.0924, 0.284, 0.4439], ["C", "2i", 0.136, 0.021, 0.2738], ["C", "2i", 0.1619, 0.875, 0.1867], ["C", "2i", 0.1936, 0.501, 0.839], ["C", "2i", 0.1948, 0.0584, 0.4018], ["C", "2i", 0.2545, 0.4051, 0.913], ["C", "2i", 0.2763, 0.4363, 0.0432], ["C", "2i", 0.345, 0.3333, 0.0908], ["C", "2i", 0.3557, 0.1771, 0.88], ["C", "2i", 0.3816, 0.0426, 0.7729], ["C", "2i", 0.3845, 0.2012, 0.0092], ["O", "2i", 0.13, 0.864, 0.0666], ["O", "2i", 0.148, 0.6221, 0.8917], ["O", "2i", 0.196, 0.4476, 0.7187], ["O", "2i", 0.2059, 0.7744, 0.223], ["O", "2i", 0.3435, 0.05, 0.6617], ["O", "2i", 0.4205, 0.6677, 0.6095], ["O", "2i", 0.4335, 0.9355, 0.7967], ["O", "2i", 0.4174, 0.6412, 0.3627]], "relaxed_in": "r²SCAN+rVV10", "starting_structure": "a measured one from the Crystallography Open Database"}, "ground_state": {"method": "r²SCAN+rVV10", "program": "our DFT code", "energy_above_hull_meV_per_atom": 181, "magnetic_order": "antiferromagnetic", "kind_of_order_is_decided_in_this_method": false}, "notes_on_the_results": {"notes": ["The remaining notes are on the crystal's structure and ground state.", "Its volume ends 7% smaller than in the measured structure from which it began. The calculation leaves out thermal and zero-point expansion.", "The magnetic order is undecided, since the lowest states are too close to rank with confidence.", "The gap depends on the order: in r²SCAN+rVV10 and on the same k-points, another state, with a net moment of 1.0 μB per formula unit, has a gap that is 0.06 eV narrower."]}, "run_times": {"this_property": ["Our DFT code, r²SCAN+rVV10 single point with Bader charges (72 atoms, 72 k-points, spin-polarised): 9.8 min on 16 vCPUs (Intel Xeon)."]}}